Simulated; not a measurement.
{"formula": "Tl6ICl5", "space_group": "C2/m", "property": "spin–orbit splittings at the band edges", "method": {"name": "r²SCAN with spin–orbit coupling", "program": "dft", "known_error": "In our tests on 11 semiconductors with no atom heavier than tellurium, r²SCAN's split-off energies were typically 5% under the measured ones (in Carrier and Wei, arXiv:cond-mat/0403409), while its gaps are usually too narrow, and its spin splittings have had only one test against measurement (Sakano et al., arXiv:1205.3005)."}, "notes": ["The bands, and so the gap, were made self-consistent with spin–orbit coupling, with no atom moved.", "The crystal has an inversion, which with time reversal keeps every level twofold, so no band's spins are split.", "Coordinates of k are in the reciprocal axes of the conventional cell.", "The remaining notes are on the crystal's structure and ground state.", "Without spin–orbit coupling, the gap in r²SCAN+rVV10 of a halide of Tl or Pb is typically about 10% too narrow.", "With spin–orbit coupling a gap in r²SCAN+rVV10 is usually too narrow, so it needn't be nearer the real one than the gap without."], "values": {"r²SCAN_gap_without_the_coupling_eV": 2.41, "r²SCAN_gap_with_the_coupling_eV": 2.16, "valence_top_at": "Γ", "conduction_bottom_at": "zone-boundary point k = (0, 1, 0)", "valence_spin_splitting_meV": 0, "valence_spin_splitting_coefficient_α_eV_Å": 0, "conduction_spin_splitting_meV": 0, "conduction_spin_splitting_coefficient_α_eV_Å": 0}, "structure": {"cell": {"a": 7.629, "b": 14.17, "c": 7.943, "beta": 111.82}, "sites": [["Tl", "4i", 0.2812, 0, 0.7545], ["Tl", "8j", 0.2302, 0.3236, 0.7318], ["I", "2a", 0, 0, 0], ["Cl", "2d", 0, 0.5, 0.5], ["Cl", "4g", 0, 0.3184, 0], ["Cl", "4h", 0, 0.1457, 0.5]], "relaxed_in": "r²SCAN+rVV10", "starting_structure": "a calculated one from the Alexandria database"}, "ground_state": {"method": "r²SCAN+rVV10", "program": "dft", "energy_above_hull_meV_per_atom": 42, "magnetic_order": "none"}, "notes_on_the_results": {"notes": ["Without the coupling, neither edge is a threefold level that lies clear of the other bands, so no split-off energy is given."]}, "run_times": {"this_property": ["r²SCAN single point, 2 runs (12 atoms): 14 s (3×3×3 k-mesh) and 15 s (108 k-points) on 4 vCPUs (Intel Xeon).", "r²SCAN single point with band energies, 2 runs (12 atoms, 3×3×3 k-mesh): 5 s (bands at 80 k-points) and 9 s (bands at 40 k-points) on 16 vCPUs.", "r²SCAN+SOC single point with band energies (12 atoms, 3×3×3 k-mesh, with a search for the band edges over many further k-points): 7 s on 16 vCPUs (AMD EPYC).", "Together these used 7.5 vCPU-minutes."]}}